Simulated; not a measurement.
{"formula": "BiSb3Te6", "space_group": "Cm", "property": "doping limits", "method": {"name": "r²SCAN+rVV10 supercells of the charged native defects, at one k-point, corrected for their size, and set against HSE06's band edges", "program": "VASP 6.6.1, with our DFT code for the band edges and the permittivity, and pydefect 0.10.1 for the correction", "known_error": "Where two crystals' limits differed by 0.75 eV or more, the one with the lower value had reached the higher measured carrier density in 26 of 26 p-type pairs, mostly against three oxides, and 36 of 47 n-type ones, and in wide gaps the limits can be too hopeful by 0.7 eV or more."}, "notes": ["A limit is the Fermi level at which the first of these native defects costs nothing, and says nothing of whether a dopant dissolves or is shallow.", "The remaining notes are on the crystal's structure and ground state.", "The ground state's two gaps alone don't show whether spin–orbit coupling has inverted the bands.", "Without spin–orbit coupling, the gap in r²SCAN+rVV10 of a compound of Pb, Bi or Po can be far wider than the real one, as it is in PbTe and Bi₂Te₃.", "With spin–orbit coupling a gap in r²SCAN+rVV10 is usually too narrow, unless the bands are inverted, so it needn't be nearer the real one than the gap without."], "values": {"host_band_gap_eV": 0.52, "p_type_limit_above_valence_band_eV": -0.45, "n_type_limit_below_conduction_band_eV": 0.12, "growth_for_these_limits": "the best for each doping"}, "structure": {"cell": {"a": 20.88, "b": 4.313, "c": 7.473, "beta": 96.87}, "sites": [["Bi", "2a", 0, 0, 0], ["Sb", "2a", 0.1931, 0, 0.3981], ["Sb", "2a", 0.4961, 0, 0.5022], ["Sb", "2a", 0.6881, 0, 0.8981], ["Te", "2a", 0.095, 0, 0.6962], ["Te", "2a", 0.2715, 0, 0.0896], ["Te", "2a", 0.4147, 0, 0.7988], ["Te", "2a", 0.5965, 0, 0.2028], ["Te", "2a", 0.7718, 0, 0.5937], ["Te", "2a", 0.9153, 0, 0.3132]], "relaxed_in": "r²SCAN+rVV10", "starting_structure": "a calculated one from the Alexandria database"}, "ground_state": {"method": "r²SCAN+rVV10", "program": "our DFT code", "energy_above_hull_meV_per_atom": 0, "magnetic_order": "none"}, "notes_on_the_results": {"notes": ["The limits are from vacancies of Bi, Sb and Te; interstitial Bi, Sb and Te; the antisites Te on Bi, Te on Sb, Bi on Sb, Sb on Bi, Bi on Te and Sb on Te. Of the sites of Te, only three were calculated. Net charges are in brackets, with any spin. With its electrons paired, each is taken at its usual charges. Unpaired electrons are tried where one of those states has a level for them. A listed state needn't be the defect's stable one anywhere in the gap, and at a high charge may include carriers that the host traps beside it. The supercell has 50 atoms, and its images lie 11.4 Å apart. There, at one mean-value k-point, away from Γ, VASP relaxed 45 defect structures with PBEsol, and then, with r²SCAN+rVV10, each defect's best at each charge that it held. A relaxation stops, often at its first step in the second functional, once it is predicted to gain under 4 meV more in the first or 8 meV in the second, and that gain is counted. One that runs out of steps may have up to 50 meV left. The size correction (after Kumagai and Oba) uses a static permittivity of 24 to 196 by axis, from our DFT code's perturbation theory with r²SCAN. That functional gives this crystal a direct gap of only 0.38 eV, so the permittivity is a rough one, from a coarse k-mesh that avoids the points of high symmetry.", "Aligned by the mean electrostatic potential, HSE06's valence-band top lies 0.12 eV below r²SCAN+rVV10's, and its conduction-band bottom 0.04 eV above r²SCAN+rVV10's, whose gap is 0.35 eV with the supercell's settings. These values leave out spin–orbit coupling, which narrows the ground state's gap by 0.29 eV. The chemical potentials are bounded by the crystal's competing phases, calculated in our DFT code with r²SCAN+rVV10 at 0 K. Any lower form of its own formula is ignored.", "p-type limit: −0.45 eV, counted from the valence-band top into the gap, and so inside the band. Only with the Fermi level there would interstitial Sb (3+) and Te on Bi (+) cost nothing. This is in the growth that favours p-type doping most, with chemical potentials, counted from the elements at 0 K, of −0.64 eV for Bi, −0.30 eV for Sb and −0.02 eV for Te, in equilibrium with solid Bi₂Te₃ from the Materials Project.", "In that growth, with the Fermi level at the valence-band top, the formation energies, in the order in which the donors would pin it, are 1.36 eV for interstitial Sb (3+), 0.45 eV for Te on Bi (+), 0.46 eV for Te on Sb (+), 1.46 eV for interstitial Bi (3+), 3.01 eV for interstitial Sb (5+), 1.27 eV for the Te vacancy (2+), 2.01 eV for interstitial Sb (2+, spin 1/2) and 2.03 eV for interstitial Bi (2+, spin 1/2). Where a defect costs more at a greater charge, by these energies it never takes that charge with the Fermi level in the gap. Interstitial Sb (3+) has 6 Te at 2.99 to 3.02 Å, 1 Bi at 3.53 Å and 1 Sb at 3.53 Å.", "n-type limit: 0.12 eV, counted from the conduction-band bottom into the gap. With the Fermi level there, the Sb vacancy (3−) and Sb on Te (−) cost nothing. By HSE06's edges that is too near the edge to tell whether n-type doping is hindered. This is in the growth that favours n-type doping most, with chemical potentials, counted from the elements at 0 K, of −0.49 eV for Bi, −0.11 eV for Sb and −0.14 eV for Te, in equilibrium with solid Sb₂Te₃ from the Materials Project.", "In that growth, with the Fermi level at the conduction-band bottom, the formation energies, in the order in which the acceptors would pin it, are −0.37 eV for the Sb vacancy (3−), −0.12 eV for Sb on Te (−), −0.34 eV for the Bi vacancy (3−), 0.17 eV for Bi on Te (−), 0.57 eV for the Te vacancy (3−, spin 1/2), 1.46 eV for the Te vacancy (2−), 3.11 eV for interstitial Te (2−), 1.58 eV for the Te vacancy (−, spin 1/2) and 2.59 eV for interstitial Te (−, spin 1/2). Where a defect costs more at a greater charge, by these energies it never takes that charge with the Fermi level in the gap. Around the Sb vacancy (3−), its 6 nearest Te (at first 2.98 to 3.20 Å away) move about 0.05 Å inwards.", "Interstitial Bi (5+), interstitial Bi (4+), interstitial Sb (4+), Bi on Sb (2+), Bi on Sb (+), Sb on Bi (2+) and Sb on Bi (+) are left out, since each doesn't hold that charge here, and takes electrons from the valence band or from distant atoms. Whether a defect holds a charge was tested only in PBEsol or r²SCAN, so a state that is left out might be held with the Fermi level between r²SCAN's band edge and HSE06's. The p-type limit lies beyond r²SCAN's own band edge, so such a state could pin the Fermi level sooner. A hole or an electron in a wide orbital that is made of a band's own states is taken to move with that band's edge from r²SCAN to HSE06. The formation energies above include that change, which is 0.04 eV for interstitial Bi (2+, spin 1/2), 0.24 eV for interstitial Sb (5+), 0.04 eV for interstitial Sb (2+, spin 1/2), 0.08 eV for interstitial Te (2−) and 0.04 eV for interstitial Te (−, spin 1/2)."]}, "run_times": {"this_property": ["Our DFT code, r²SCAN single point, 2 runs (10 atoms): 8 s (36 k-points) and 26 s (135 k-points) on 4 vCPUs (AMD EPYC).", "Our DFT code, r²SCAN single point with band energies (10 atoms, 80 k-points, bands at 130 k-points): 25 s on 16 vCPUs (AMD EPYC).", "Our DFT code, r²SCAN single point with band energies, 3 runs (10 atoms): from 19 s (64 k-points, bands at 4 k-points) to 23 s (80 k-points, bands at 5 k-points) on 4 vCPUs (AMD EPYC), summing to 63 s.", "Our DFT code, HSE06 single point with band energies (10 atoms, 64 k-points, bands at 6 k-points): 6.8 min on 16 vCPUs (AMD EPYC).", "Our DFT code, r²SCAN DFPT permittivity and Born charges with their ground state (10 atoms, 25 k-points): 2.1 min on 16 vCPUs (AMD EPYC).", "Our DFT code, r²SCAN DFPT Γ-point phonons with their ground state (10 atoms, 25 k-points): 9.8 min on 16 vCPUs (AMD EPYC).", "pydefect, finite-size charge corrections, 63 runs: 2 to 5 s each on 4 vCPUs, summing to 2.6 min.", "Its runs, timed or not, include those on the perfect crystal, and any on an element, but not those behind its hull of competing phases."]}}